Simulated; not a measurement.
{"formula": "TlMnInF6", "space_group": "P-31c", "property": "magnetic ground state among collinear orders", "method": {"name": "r²SCAN+U (U = 1.7 eV on Mn)", "program": "dft", "known_error": "On oxides and halides with a U in our tests, it told rightly whether a magnet has a net moment or is an antiferromagnet in 158 of 184, missed measured ordered moments by 0.3 μB on average, and gave an order to 10 of 11 that really have none. Its competing phases and elements may have used any of our builds. Put on one zero, their energies agreed within 0.13 meV per atom in nine of ten, but about one magnetic run in fifty ended in another state."}, "notes": ["The moments are spins alone, and a site's is that within a sphere whose radius is about 0.4 of its atom's shortest bond.", "The values with spin–orbit coupling rest on a further run, with no atom moved and the spins started along c. All the others leave it out.", "In our tests on five chlorides and bromides, the gap in r²SCAN with a U was up to 1.5 eV too narrow. We have tested no fluoride, whose gap may be several eV too narrow."], "caution": "Some of these results are doubtful; see the notes after them.", "structure": {"cell": {"a": 5.7, "c": 11.592}, "sites": [["Tl", "2b", 0, 0, 0], ["Mn", "2c", "1/3", "2/3", 0.25], ["In", "2d", "2/3", "1/3", 0.25], ["F", "12i", 0.0055, 0.3832, 0.6525]], "relaxed_in": "r²SCAN+U (U = 1.7 eV on Mn)", "starting_structure": "a calculated one from the Alexandria database"}, "values": {"magnetic_order": "ferromagnetic", "kind_of_order_is_decided_in_this_method": false, "net_moment_μB_per_formula_unit": 5.0, "magnetisation_T": 0.36, "site_moments_μB": {"Mn": 4.28}, "with_spin_orbit": {"sizes_of_spin_moments_μB": {"Mn": 4.28}, "net_spin_moment_μB_per_formula_unit": 5.0}, "without_it_on_the_same_k_points": {"sizes_of_spin_moments_μB": {"Mn": 4.28}, "net_spin_moment_μB_per_formula_unit": 5.0}}, "ground_state": {"method": "r²SCAN+U", "program": "dft", "energy_above_hull_meV_per_atom": 36}, "notes_on_the_results": {"notes": ["The lowest orders that were compared lie within 1 meV per magnetic atom of each other, so in this method the crystal would order only below about 10 K, if at all, unless other pairs of spins couple more strongly.", "The magnetic order is undecided, since the lowest states are too close to rank with confidence. One of them has opposed spins and no net moment, and the values are for another.", "This is the lowest state found from six collinear starts. The gap depends on the order: in r²SCAN+U and on the same k-points, another state, with opposed spins and no net moment, has a gap that is 0.14 eV wider."]}}